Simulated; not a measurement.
{"formula": "Eu2SnS4", "space_group": "Pbam", "property": "band gap", "method": {"name": "HSE06, without phonons or spin–orbit coupling", "program": "dft", "known_error": "In our tests HSE06 left no gap in two magnets that are measured to have one of about 1 eV or more."}, "notes": ["The calculation keeps the crystal's symmetry, so it could miss a gap that needs orbitals or charges to order, or atoms to pair.", "The remaining notes are on the crystal's structure and ground state.", "r²SCAN can make the volume of a compound of divalent Eu 5% too small."], "caution": "The crystal's structure or ground state is in some doubt; see the notes after the results.", "structure": {"cell": {"a": 7.179, "b": 11.465, "c": 4.062}, "sites": [["Eu", "4g", 0.0902, 0.3182, 0], ["Sn", "2b", 0, 0, 0.5], ["S", "4g", 0.233, 0.0536, 0], ["S", "4h", 0.1288, 0.794, 0.5]], "relaxed_in": "r²SCAN+rVV10", "starting_structure": "a measured one from the Crystallography Open Database"}, "values": {"band_gap_eV": 0.0}, "ground_state": {"method": "r²SCAN+rVV10", "program": "dft", "energy_above_hull_meV_per_atom": 16, "band_gap_eV": 0.0, "band_gap_with_spin_orbit_eV": 0.0, "magnetic_order": "antiferromagnetic"}, "notes_on_the_results": {"notes": ["The remaining notes are on the crystal's structure and ground state.", "Its volume ends 10% smaller than in the measured structure from which it began, which is beyond the usual error.", "The crystal's relaxation began in space group Pnma with 28 atoms in the primitive cell, and ended within 0.03 Å of the higher symmetry of space group Pbam.", "Learned potentials relaxed some other structures of this formula and put them higher, and DFT didn't calculate them, so one may still be lower.", "r²SCAN puts europium's filled 4f states too high, which often closes a gap. In that functional the crystal's electrons nearly fill whole bands, so the real one may well be a semiconductor.", "Spin–orbit coupling takes the ground state's density of states at the Fermi level from 0.65 to 1.17 per eV per atom. So large a change may come from a sharp peak, and is then unreliable.", "r²SCAN+rVV10 can choose the wrong magnetic order in a metal."]}, "run_times": {"this_property": ["HSE06 single point with band energies (14 atoms, 48 k-points, bands at 8 k-points, spin-polarised): 2.8 min on 16 vCPUs (AMD EPYC).", "HSE06 single point with band energies (14 atoms, 48 k-points, bands at 8 k-points, spin-polarised): 84 s on 32 vCPUs (Intel Xeon).", "PBEsol+U single point, 2 runs (14 atoms, 8 k-points, spin-polarised): 8 s each on 4 vCPUs (AMD EPYC).", "PBEsol+U search for the lowest filling of the orbitals (14 atoms, 8 k-points, spin-polarised, light settings): 30 s on 4 vCPUs (AMD EPYC).", "Together these used 92 vCPU-minutes."]}}